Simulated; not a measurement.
{"formula": "Zr2Ir9Zn", "space_group": "P4/mmm", "property": "relaxed structure and formation energy", "method": {"name": "r²SCAN", "program": "dft", "known_error": "On alloys and other crystals with few anions or none in our tests, it missed measured formation enthalpies by 0.05 eV per atom and volumes by 1.5% on average. Its competing phases and elements may have used any of our builds. Put on one zero, their energies agreed within 0.13 meV per atom in nine of ten, but about one magnetic run in fifty ended in another state."}, "notes": ["A learned potential took the relaxation's first steps, and DFT finished it. No distortion of lower symmetry was looked for, except any that an order of spins or orbitals brings, so the crystal may be unstable against one.", "The values with spin–orbit coupling rest on a further run, with no atom moved and the spins started along c. All the others leave it out.", "The hull is built from a list of measured and predicted phases of these elements, in the same method. Most of those were relaxed by a learned potential and then loosely by DFT, which in a few left the potential's cell as it was.", "In our tests the cohesive energies of 22 transition metals missed by 0.4 eV per atom on average, and a compound carries its elements' errors in proportion.", "The states at the Fermi level are averaged over about 0.1 eV.", "A label such as Ir1 counts that element's sites, in the structure's order.", "The formation energy is relative to ω-Zr (lower in r²SCAN than its usual form), fcc Ir and hcp Zn.", "Our list of phases has no other structure of this formula, so none was compared."], "caution": "Some of these results are doubtful; see the notes after them.", "structure": {"cell": {"a": 3.939, "c": 11.631}, "sites": [["Zr", "2g", 0, 0, 0.328], ["Ir", "1c", 0.5, 0.5, 0], ["Ir", "2e", 0, 0.5, 0.5], ["Ir", "2h", 0.5, 0.5, 0.3315], ["Ir", "4i", 0, 0.5, 0.1587], ["Zn", "1a", 0, 0, 0]], "relaxed_in": "r²SCAN", "before_relaxation": {"source": "a calculated one from the Alexandria database", "space_group": "P4/mmm", "cell": {"a": 3.966, "c": 11.763}, "sites": [["Zr", "2g", 0, 0, 0.3282], ["Ir", "1c", 0.5, 0.5, 0], ["Ir", "2e", 0, 0.5, 0.5], ["Ir", "2h", 0.5, 0.5, 0.3317], ["Ir", "4i", 0, 0.5, 0.1593], ["Zn", "1a", 0, 0, 0]]}}, "values": {"formation_energy_eV_per_atom": -0.514, "energy_above_hull_meV_per_atom": 61, "cohesive_energy_eV_per_atom": 6.93, "band_gap_eV": 0.0, "states_at_fermi_level_per_eV_per_atom": 0.83, "unenhanced_sommerfeld_coefficient_mJ_per_K2_per_mol_of_atoms": 1.97, "density_g_per_cm3": 18.2, "volume_Å3_per_atom": 15.04, "magnetic_order": "antiferromagnetic", "kind_of_order_is_decided_in_this_method": false, "net_moment_μB_per_formula_unit": 0.0, "formation_energy_with_spin_orbit_eV_per_atom": -0.51, "band_gap_with_spin_orbit_eV": 0.0, "states_at_fermi_level_with_spin_orbit_per_eV_per_atom": 0.86, "dimensions_of_bonding": 3, "is_polar": false, "nearest_neighbours_Å": {"Ir–Ir": 2.7, "Ir–Zn": 2.7, "Zr–Ir": 2.79}, "neighbours": {"Zr": "12 Ir (8 at 2.79 and 4 at 2.81 Å) [cuboctahedron]", "Ir1": "8 Ir at 2.70 Å and 4 Zn at 2.79 Å [cuboctahedron]", "Ir2": "8 Ir (4 at 2.78 and 4 at 2.79 Å) and 4 Zr at 2.81 Å [cuboctahedron]", "Ir3": "8 Ir (4 at 2.78 and 4 at 2.81 Å) and 4 Zr at 2.79 Å [cuboctahedron]", "Ir4": "8 Ir (2 at 2.70, 4 at 2.79 and 2 at 2.81 Å), 2 Zn at 2.70 Å and 2 Zr at 2.79 Å [cuboctahedron]", "Zn": "12 Ir (8 at 2.70 and 4 at 2.79 Å) [cuboctahedron]"}, "shortest_distances_of_other_pairs_Å": {"Zr–Zn": 3.81, "Zr–Zr": 3.94, "Zn–Zn": 3.94}, "lowest_mixture_of_other_formulas": [{"formula": "ZrIr3", "space_group": "Pm-3m", "share_of_atoms": 0.667, "formation_energy_eV_per_atom": -0.802, "structure_is_from": "the Materials Project"}, {"formula": "Ir3Zn", "space_group": "Imm2", "share_of_atoms": 0.333, "formation_energy_eV_per_atom": -0.122, "structure_is_from": "OQMD"}], "energy_above_that_mixture_meV_per_atom": 61}, "notes_on_the_results": {"notes": ["The magnetic order is undecided, since the lowest states are too close to rank with confidence. DFT often gives a metal weak moments that the real one lacks, so this one's may not be real.", "The moments vanish in a run with spin–orbit coupling, so the magnetic order that is given may exist only without it."]}, "run_times": {"relaxation_and_ground_state": ["The learned potential PET-MAD, first guess at the structure, which DFT may not use (12 atoms): 17 s on 4 vCPUs (AMD EPYC).", "r²SCAN single point, 6 runs (12 atoms): from 10 s (243 k-points, light settings) to 41 s (50 k-points, spin-polarised) on 4 vCPUs (Intel Xeon), summing to 2.3 min.", "r²SCAN single point, 8 runs (spin-polarised): from 7 s (24 atoms, 98 k-points, light settings) to 1.7 min (24 atoms, 128 k-points, light settings) on 16 vCPUs, summing to 4.3 min.", "r²SCAN relaxation (12 atoms, 196 k-points, spin-polarised, 4 steps): 8 s on 16 vCPUs (AMD EPYC).", "r²SCAN single point with band energies (24 atoms, 324 k-points, bands at 77 k-points, spin-polarised): 68 s on 16 vCPUs (Intel Xeon).", "r²SCAN single point with density of states (24 atoms, 98 k-points, 784-point k-mesh for the density of states, spin-polarised): 25 s on 16 vCPUs (AMD EPYC).", "r²SCAN+SOC single point with density of states, 2 runs (24 atoms, 98 k-points, 784-point k-mesh for the density of states): 1.9 to 5.8 min each on 16 vCPUs.", "r²SCAN+SOC single point with density of states (24 atoms, 98 k-points, 784-point k-mesh for the density of states): 31 min on 32 vCPUs (Intel Xeon).", "Together these used 21 vCPU-hours."]}}